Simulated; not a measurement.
{"formula": "Sc3TiRh4", "space_group": "P4/mmm", "property": "electric field gradients and quadrupole couplings", "method": {"name": "r²SCAN", "program": "dft", "known_error": "In our tests on 74 crystals, 83 quadrupole couplings of various elements lay typically 10% from the measured ones, and within 25% four times in five, though small ones can be far off."}, "notes": ["The gradients are for atoms at rest. Vzz is the tensor's principal value of largest size. A coupling is the size of eQVzz/h, for the isotope's tabulated quadrupole moment Q (Stone, IAEA, INDC(NDS)-0833, 2021). A site's number counts its element's sites in the structure's order."], "caution": "Some of these results are doubtful; see the notes after them.", "structure": {"cell": {"a": 3.162, "c": 12.9}, "sites": [["Sc", "1a", 0, 0, 0], ["Sc", "2g", 0, 0, 0.2524], ["Ti", "1b", 0, 0, 0.5], ["Rh", "2h", 0.5, 0.5, 0.1279], ["Rh", "2h", 0.5, 0.5, 0.3859]], "relaxed_in": "r²SCAN", "starting_structure": "a calculated one from the Alexandria database"}, "values": {"sites": {"Sc1": {"Vzz_1e21_V_per_m2": -0.76, "asymmetry": 0.0, "Vzz_axis": "along c", "isotope": "45Sc", "quadrupole_coupling_size_MHz": 4.06, "highest_NQR_line_MHz": 0.869}, "Sc2": {"Vzz_1e21_V_per_m2": -0.43, "asymmetry": 0.0, "Vzz_axis": "along c", "isotope": "45Sc", "quadrupole_coupling_size_MHz": 2.3, "highest_NQR_line_MHz": 0.492}, "Ti": {"Vzz_1e21_V_per_m2": 0.6, "asymmetry": 0.0, "isotope": "49Ti", "quadrupole_coupling_size_MHz": 3.57, "highest_NQR_line_MHz": 0.765}, "Rh1": {"Vzz_1e21_V_per_m2": 3.22, "asymmetry": 0.0}, "Rh2": {"Vzz_1e21_V_per_m2": -1.31, "asymmetry": 0.0}}}, "ground_state": {"method": "r²SCAN", "program": "dft", "energy_above_hull_meV_per_atom": 15, "magnetic_order": "none"}, "notes_on_the_results": {"notes": ["At Ti, Rh1 and Rh2, a coarser mesh of k-points may change the gradient by up to a quarter, or by 0.04 × 10²¹ V/m² where it is small."]}, "run_times": {"this_property": ["r²SCAN single point with electric field gradients (8 atoms, 3,240 k-points): 15 s on 16 vCPUs (AMD EPYC).", "r²SCAN single point with electric field gradients (8 atoms, 1,452 k-points): 29 s on 4 vCPUs (AMD EPYC).", "Together these used 5.9 vCPU-minutes."]}}